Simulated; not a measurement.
{"formula": "Pb3O4", "space_group": "Pbam", "property": "Bader charges", "method": {"name": "r²SCAN, with Bader's analysis of the density", "program": "our DFT code", "known_error": "In our tests on over 100 crystals, our DFT code's and VASP's mean charges of an element differed by 0.01 e in the median, and by about 0.3 e at most, in perchlorates, where our DFT code's match a calculation with all the electrons."}, "notes": ["Sites are numbered by element in the order of the structure's list, and are given only where an element's atoms differ by 0.05 e or more.", "A Bader charge is not an oxidation state: in a salt it's usually smaller, and in an alloy it also counts how the atoms share the space.", "Our own script averages the atoms' charges, and gives any maximum of the density on a bond between two like atoms of a non-metal or metalloid to those atoms.", "The values leave out spin–orbit coupling.", "The remaining notes are on the crystal's structure and ground state.", "The gap in r²SCAN is typically 20 to 30% too narrow, by our tests."], "caution": "The crystal's structure or ground state is in some doubt; see the notes after the results.", "structure": {"cell": {"a": 6.952, "b": 9.948, "c": 3.449}, "sites": [["Pb", "2a", 0, 0, 0], ["Pb", "4h", 0.0071, 0.3099, 0.5], ["O", "4g", 0.1495, 0.1906, 0], ["O", "4h", 0.1559, 0.9078, 0.5]], "relaxed_in": "r²SCAN", "starting_structure": "a calculated one from the Materials Project"}, "values": {"mean_charges_e": {"Pb": 1.56, "O": -1.17}, "charges_of_unlike_sites_e": {"Pb1": 2.08, "Pb2": 1.3}, "mean_basin_volumes_Å3": {"Pb": 20.9, "O": 14.2}}, "ground_state": {"method": "r²SCAN", "program": "our DFT code", "energy_above_hull_meV_per_atom": 35, "magnetic_order": "none"}, "notes_on_the_results": {"notes": ["The remaining notes are on the crystal's structure and ground state.", "The crystal lies 35 meV per atom above another structure of this formula, a measured one (COD 9012124) in space group P4_2/mbc."]}, "run_times": {"this_property": ["Our DFT code, r²SCAN single point with Bader charges (14 atoms, 162 k-points): 11 s on 4 vCPUs (AMD EPYC)."]}}